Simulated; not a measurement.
{"formula": "CaAgZnCl5", "space_group": "C2/c", "property": "spin–orbit splittings at the band edges", "method": {"name": "r²SCAN with spin–orbit coupling", "program": "dft", "known_error": "In our tests on 11 semiconductors with no atom heavier than tellurium, r²SCAN's split-off energies were typically 5% under the measured ones (in Carrier and Wei, arXiv:cond-mat/0403409), while its gaps are usually too narrow, and its spin splittings have had only one test against measurement (Sakano et al., arXiv:1205.3005)."}, "notes": ["The bands, and so the gap, were made self-consistent with spin–orbit coupling, with no atom moved.", "The crystal has an inversion, which with time reversal keeps every level twofold, so no band's spins are split.", "Coordinates of k are in the reciprocal axes of the conventional cell.", "The remaining notes are on the crystal's structure and ground state.", "r²SCAN+rVV10 puts Cu's and Ag's filled d levels too high, so such a compound's gap is typically 1 to 2 eV too narrow, and can close."], "structure": {"cell": {"a": 8.799, "b": 10.885, "c": 9.49, "beta": 115.19}, "sites": [["Ag", "4e", 0, 0.3502, 0.25], ["Ca", "4a", 0, 0, 0], ["Zn", "4e", 0, 0.6724, 0.25], ["Cl", "4e", 0, 0.1147, 0.25], ["Cl", "8f", 0.1429, 0.2095, 0.6542], ["Cl", "8f", 0.1658, 0.4589, 0.9403]], "relaxed_in": "r²SCAN+rVV10", "starting_structure": "a calculated one from the Alexandria database"}, "values": {"r²SCAN_gap_without_the_coupling_eV": 3.81, "r²SCAN_gap_with_the_coupling_eV": 3.76, "valence_top_at": "near k = (0.42, 0.01, −0.29)", "conduction_bottom_at": "Γ", "valence_spin_splitting_meV": 0, "valence_spin_splitting_coefficient_α_eV_Å": 0, "conduction_spin_splitting_meV": 0, "conduction_spin_splitting_coefficient_α_eV_Å": 0}, "ground_state": {"method": "r²SCAN+rVV10", "program": "dft", "energy_above_hull_meV_per_atom": 53, "magnetic_order": "none"}, "notes_on_the_results": {"notes": ["Without the coupling, neither edge is a threefold level that lies clear of the other bands, so no split-off energy is given."]}, "run_times": {"this_property": ["r²SCAN single point (16 atoms, 30 k-points): 19 s on 4 vCPUs (Intel Xeon).", "r²SCAN single point (16 atoms, 96 k-points): 10 s on 16 vCPUs (Intel Xeon).", "r²SCAN single point with band energies (16 atoms, 30 k-points, bands at 72 k-points): 19 s on 16 vCPUs (Intel Xeon).", "r²SCAN single point with band energies, 2 runs (16 atoms, 30 k-points): 26 s (bands at 10 k-points) and 27 s (bands at 15 k-points) on 4 vCPUs (Intel Xeon).", "r²SCAN+SOC single point with band energies (16 atoms, 30 k-points, with a search for the band edges over many further k-points): 41 s on 16 vCPUs (Intel Xeon).", "Together these used 23 vCPU-minutes."]}}